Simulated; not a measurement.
{"material": "P4/mmm TiAlN₂(001) [rock salt (100)] on Im-3m Ta(100)", "family": "joints between two conductors", "design": {"substrate": "Ta", "film": "TiAlN2", "fit": 1}, "method": "One abrupt interface between two stoichiometric slabs in vacuum, at 0 K, with the film strained to the substrate. Indices are on the axes of each space group's standard setting. Each crystal was relaxed beforehand in r²SCAN+rVV10 in VASP. The learned potential PET-MAD ranked its faces and endings, and with D3 chose the arrangement, and but for magnetic metals and some other magnets set the film's thinning and inner displacements and each slab's far face, which DFT holds as they are. r²SCAN+rVV10 in our DFT code (PAW, 480 eV, dipole correction) relaxed up to 6 Å on each side of the interface, and the same atoms of each slab alone, for up to three pairs of endings. The values are those of the pair with the highest work of separation less the cost of its two cuts, which is the potential's less what the bare slabs gain in DFT.", "check_against_measurements": {"summary": "The works were compared with published values for 30 pairs. The 6 pairs of solid elements, whose values rest on estimated surface energies, were 0.27 J/m² off (root mean square), but the 24 of a metal on a carbide, nitride or boride, mostly measured as liquid drops and then raised by 28% (the median by which the solid metals' calculated surface energies exceed their liquids' measured surface tensions), were 1.3 J/m² too high on average, and their differences hardly beat predicting none (1.15 against 1.26 J/m²). The work functions of 41 faces, nearly all of elements, were 0.31 eV off, and 0.11 eV too low on average. Works between other compounds, and the distance, are unchecked. About a fifth of the library was added after this comparison: most of its magnets, ordered alloys and semimetals, every crystal of over 24 atoms, and those with Pr, Nd or a noble gas.", "properties": {"work of separation": {"bar": "missed, with an error in a change of 1.18 J/m², against a bar of 0.45 and 1.44 for predicting no change", "least_change_taken_as_resolved": "1.45 J/m²"}, "contact potential": {"bar": "missed, with an error in a change of 0.41 eV, against a bar of 0.30 and 0.82 for predicting no change", "least_change_taken_as_resolved": "0.45 eV"}}}, "warnings": ["Under this face, TiAlN₂'s ordered cell has planes with unlike shares of Al and Ti, where a random alloy's are alike. So its bare levels and the values belong to this ordering and ending, and needn't be the alloy's.", "TiAlN₂ is a small ordered cell, which stands for a crystal whose mixed atoms are usually disordered.", "Nothing tests how far the two crystals would react in time, or whether this interface could be grown. Other faces, endings or oxygen contents can give very different values."], "substrate": {"formula": "Ta", "space_group": "Im-3m", "lattice_lengths_A": [3.294, 3.294, 3.294], "face": "(100)", "cells_in_the_ending": 1, "outer_planes_before_relaxing": "Ta, Ta at 1.6 Å", "bare_work_function_eV": 3.95}, "film": {"formula": "TiAlN2", "space_group": "P4/mmm", "lattice_lengths_A": [2.923, 2.923, 4.207], "face": "(001)", "cells_in_the_ending": 1, "outer_planes_before_relaxing": "TiN, AlN at 2.1 Å", "on_the_relaxed_bare_face": "each element's outermost atom lies at a depth of 0.0 Å for N, 0.0 Å for Ti and 2.1 Å for Al", "note": "The lattice lengths are the unstrained crystal's, and the bare levels the strained film's.", "bare_work_function_eV": 1.68}, "fit": "5 cells of TiAlN₂(001) on 4 of Ta(100), with [2-10] along [001], in 43.4 Å² and 88 atoms; the film is strained by +0.8% and +0.8% in the plane and −0.3% along its normal", "values": {"work_of_separation_J_per_m2": 3.19, "shortest_distance_across_A": 2.33, "contact_potential_eV": -2.27}, "standard_errors": {}, "definitions": {"work_of_separation_J_per_m2": "The energy to part the interface into two relaxed slabs, with the film still strained.", "shortest_distance_across_A": "The shortest distance between an atom of the substrate and one of the film.", "contact_potential_eV": "The film's work function less the substrate's, on the bare faces that join."}, "search": ["the learned potential PET-MAD, with D3's dispersion, relaxed 32 placings of 2 pairs of endings, and has a work of separation of 3.22 J/m² for this one", "TiAlN₂ ends, before relaxing and in one cell of its face, in TiN, AlN at 2.1 Å", "TiAlN₂'s indices are on its ordered cell's axes, and its (001) is the (100) face of its parent rock salt"], "other_endings": ["in the same DFT with TiAlN₂ ending in AlN, TiN at 2.1 Å, which ranks 0.52 J/m² behind: contact potential −1.32 eV and work of separation 2.67 J/m², with a bare work function of 2.63 eV for TiAlN₂ and N–Ta nearest across (its joined cell's furthest atom, of Al, moved 0.61 Å)"], "bonding": "shortest distance across 2.33 Å (N–Ta, the film's atom first); contacts within 1.17 times their covalent radii and 0.7 Å of both atoms' shortest: N–Ta 9.2 per nm² at 2.33 Å, Ti–Ta 30.0 per nm² at 2.61–3.51 Å", "structure": {"cell_A": [[6.588, 0.0, 0.0], [0.0, 6.588, 0.0], [0.0, 0.0, 35.84]], "symbols": "Ta Ta Ta Ta Ta Ta Ta Ta Ta Ta Ta Ta Ta Ta Ta Ta Ta Ta Ta Ta Ta Ta Ta Ta Ta Ta Ta Ta Al N Ti N Al N Ti N Al N Ti N Al N Ti N Al N Ti N Al N Ti N Al N Ti N Al N Ti N Al N Ti N Al N Ti N Al N Ti N Al N Ti N Al N Ti N Al N Ti N Al N Ti N", "substrate_atoms": 28, "positions_from_the_learned_potential_A": [[6.58, 6.59, 6.7], [1.64, 1.64, 8.14], [6.59, 6.59, 9.8], [1.65, 1.65, 11.48], [6.57, 0.03, 13.09], [1.65, 1.65, 14.82], [6.21, 0.31, 16.52], [6.58, 3.29, 6.7], [1.64, 4.94, 8.14], [6.59, 3.29, 9.8], [1.65, 4.94, 11.48], [0.03, 3.32, 13.09], [1.65, 4.95, 14.67], [0.31, 3.68, 16.52], [3.29, 6.59, 6.7], [4.94, 1.64, 8.14], [3.29, 6.59, 9.8], [4.94, 1.65, 11.48], [3.27, 6.57, 13.09], [4.94, 1.65, 14.67], [3.0, 6.21, 16.52], [3.29, 3.29, 6.7], [4.94, 4.94, 8.14], [3.29, 3.29, 9.8], [4.94, 4.94, 11.48], [3.32, 3.27, 13.09], [4.94, 4.95, 14.9], [3.68, 3.0, 16.52], [5.61, 0.34, 29.06], [4.94, 4.95, 29.14], [4.95, 4.95, 27.0], [5.61, 0.34, 26.99], [5.61, 0.34, 24.93], [4.95, 4.95, 24.93], [4.95, 4.95, 22.84], [5.61, 0.33, 22.88], [5.61, 0.32, 20.74], [4.95, 4.95, 20.78], [4.95, 4.95, 18.48], [5.63, 0.33, 18.75], [0.34, 4.29, 29.06], [6.26, 2.31, 29.14], [6.27, 2.31, 27.0], [0.34, 4.29, 26.99], [0.34, 4.29, 24.93], [6.27, 2.31, 24.93], [6.25, 2.32, 22.84], [0.34, 4.29, 22.88], [0.32, 4.29, 20.74], [6.23, 2.32, 20.82], [6.27, 2.27, 18.68], [0.33, 4.27, 18.75], [2.97, 5.61, 29.06], [2.31, 3.63, 29.14], [2.31, 3.63, 27.0], [2.97, 5.61, 26.99], [2.97, 5.61, 24.93], [2.32, 3.63, 24.93], [2.32, 3.64, 22.84], [2.98, 5.61, 22.88], [3.0, 5.61, 20.74], [2.33, 3.66, 20.82], [2.27, 3.62, 18.68], [2.98, 5.63, 18.75], [4.29, 2.97, 29.06], [3.63, 0.99, 29.14], [3.63, 0.99, 27.0], [4.29, 2.97, 26.99], [4.29, 2.97, 24.93], [3.63, 0.99, 24.93], [3.65, 0.99, 22.84], [4.29, 2.98, 22.88], [4.29, 2.99, 20.74], [3.66, 0.98, 20.82], [3.62, 1.04, 18.68], [4.27, 2.98, 18.75], [1.66, 1.66, 29.06], [0.99, 6.26, 29.14], [1.0, 6.26, 27.0], [1.66, 1.65, 26.99], [1.66, 1.65, 24.93], [1.0, 6.27, 24.93], [0.99, 6.25, 22.84], [1.66, 1.65, 22.87], [1.66, 1.65, 20.84], [0.98, 6.23, 20.82], [1.04, 6.27, 18.68], [1.65, 1.65, 18.98]], "relaxed_positions_A": [[6.58, 6.59, 6.7], [1.64, 1.64, 8.14], [6.59, 6.59, 9.8], [1.65, 1.65, 11.48], [6.57, 0.03, 13.11], [1.65, 1.65, 14.84], [6.22, 0.27, 16.48], [6.58, 3.29, 6.7], [1.64, 4.94, 8.14], [6.59, 3.29, 9.8], [1.65, 4.94, 11.48], [0.03, 3.31, 13.11], [1.65, 4.94, 14.69], [0.27, 3.67, 16.48], [3.29, 6.59, 6.7], [4.94, 1.64, 8.14], [3.29, 6.59, 9.8], [4.94, 1.65, 11.48], [3.27, 6.57, 13.11], [4.94, 1.65, 14.69], [3.03, 6.21, 16.48], [3.29, 3.29, 6.7], [4.94, 4.94, 8.14], [3.29, 3.29, 9.8], [4.94, 4.94, 11.48], [3.31, 3.27, 13.11], [4.94, 4.94, 14.89], [3.67, 3.03, 16.48], [5.61, 0.34, 29.08], [4.94, 4.95, 29.17], [4.95, 4.95, 27.02], [5.6, 0.33, 27.02], [5.61, 0.33, 24.95], [4.95, 4.95, 24.95], [4.95, 4.95, 22.86], [5.61, 0.33, 22.9], [5.61, 0.31, 20.7], [4.95, 4.95, 20.78], [4.95, 4.95, 18.4], [5.63, 0.32, 18.73], [0.34, 4.29, 29.08], [6.26, 2.31, 29.17], [6.26, 2.31, 27.02], [0.33, 4.29, 27.02], [0.33, 4.29, 24.95], [6.26, 2.31, 24.95], [6.24, 2.32, 22.85], [0.33, 4.28, 22.9], [0.31, 4.29, 20.7], [6.23, 2.33, 20.82], [6.27, 2.27, 18.6], [0.32, 4.26, 18.73], [2.97, 5.61, 29.08], [2.31, 3.63, 29.17], [2.31, 3.63, 27.02], [2.97, 5.6, 27.02], [2.97, 5.6, 24.95], [2.31, 3.63, 24.95], [2.32, 3.65, 22.85], [2.97, 5.61, 22.9], [2.99, 5.61, 20.7], [2.33, 3.67, 20.82], [2.27, 3.62, 18.6], [2.98, 5.63, 18.73], [4.29, 2.97, 29.08], [3.62, 0.99, 29.17], [3.63, 0.99, 27.02], [4.29, 2.97, 27.02], [4.29, 2.97, 24.95], [3.63, 0.99, 24.95], [3.65, 0.98, 22.85], [4.28, 2.97, 22.9], [4.29, 2.99, 20.7], [3.67, 0.98, 20.82], [3.62, 1.04, 18.6], [4.26, 2.98, 18.73], [1.65, 1.66, 29.08], [0.99, 6.26, 29.17], [0.99, 6.26, 27.02], [1.65, 1.65, 27.02], [1.65, 1.65, 24.95], [0.99, 6.26, 24.95], [0.98, 6.24, 22.85], [1.65, 1.65, 22.87], [1.65, 1.65, 20.83], [0.98, 6.23, 20.82], [1.04, 6.27, 18.6], [1.65, 1.65, 18.98]], "largest_force_eV_per_A": 0.066}, "run_times": ["structure search with the learned potential PET-MAD and D3 (88 atoms): 123 s on 16 vCPUs (AMD EPYC).", "r²SCAN+rVV10 relaxation of a slab in our DFT code, 5 runs (28 to 88 atoms): 51 to 689 s each on 16 vCPUs (Intel Xeon).", "r²SCAN+rVV10 single point of a slab in our DFT code, 5 runs (28 to 88 atoms): 15 to 338 s each on 16 vCPUs (AMD EPYC, Intel Xeon)."]}